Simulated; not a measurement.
{"formula": "Fe2As", "space_group": "P4/nmm", "property": "optical response and colour of a metal", "method": {"name": "r²SCAN", "program": "dft", "known_error": "In our tests on 21 metals, its reflectance near 633 nm missed the measured one by 4 percentage points in the median, but by 19 to 28 in copper, TiN and AuAl₂, and in an earlier test by 38 in VN."}, "notes": ["The spectrum is that of independent particles, without local fields or spin–orbit coupling. The free electrons' damping isn't calculated, but taken as 0.1 eV. The transitions between bands are smeared by 0.1 eV, and their lifetimes, which would smooth peaks and dips, are left out.", "A reflectance is a flat surface's at normal incidence, and the colour is that of its mirror reflection in daylight. They and ε are means over polarisations. The film is free-standing and has that mean ε, and the sunlight is AM1.5G. The sphere is far smaller than the wavelength, and a value for a range is a mean over photon energy. The dip is the lowest clear local minimum from 390 to 750 nm, and its place is only rough.", "These are the figures of the magnetic order that is given, and can change much with that order. The plasma energy and colour can be far off if the moments are false.", "The lowest plasmon is taken as the first energy at which ε₁ rises through zero with an ε₂ under 2, or under 5 if that zero is sharp. The strongest peak of energy loss can lie far higher. Over 8 eV ε₁ often grazes zero, so the plasmon can be many eV wide, and another zero could have counted. Its energy hasn't been tested against measurement.", "The remaining notes are on the crystal's structure and ground state.", "r²SCAN puts the magnetic metals Cr, Fe and Co too low in energy beside many of their compounds, so one that has been made can seem unstable, most of all where that element is among its competing phases.", "r²SCAN can give a metal moments that are too large, or that the real one lacks, and can choose the wrong order."], "caution": "The crystal's structure or ground state is in some doubt; see the notes after the results.", "values": {"unscreened_plasma_energy_of_free_electrons_eV": 3.98, "least_unscreened_plasma_energy_over_polarisations_eV": 2.55, "polarisation_of_plasmon_and_onset": "across c", "lowest_plasmon_eV": 18.25, "interband_onset_eV": null, "reflectance_percent": {"450 nm": 45, "550 nm": 50, "633 nm": 55, "650 nm": 55}, "permittivity_at_633_nm": {"ε1": -1.4, "ε2": 18}, "dip_in_reflectance": {"wavelength_nm": 480, "reflectance_percent": 42}, "interband_ε2": {"0.5 eV": 47, "0.75 eV": 37, "1 eV": 31, "1.25 eV": 30, "1.5 eV": 24, "2 eV": 17, "3 eV": 11, "5 eV": 9.7}, "plasmonic_quality_−ε1/ε2_at_633_nm": 0.08, "colour_CIELAB": {"L*": 76, "a*": 3, "b*": 6, "C*": 7}, "sunlight_absorbed_by_an_opaque_piece_percent": 44, "daylight_through_a_10_nm_film_percent": 30, "width_of_hyperbolic_range_eV": 0.0, "absorption_of_a_small_sphere_in_water_um2_per_um3": {"400 to 700 nm": 18, "700 to 1350 nm": 5.6}, "mean_interband_ε2_from_800_to_2500_nm": 32}, "structure": {"origin_choice": 2, "cell": {"a": 3.83, "c": 5.72}, "sites": [["Fe", "2a", 0.75, 0.25, 0], ["Fe", "2c", 0.25, 0.25, 0.2793], ["As", "2c", 0.25, 0.25, 0.7186]], "relaxed_in": "r²SCAN", "starting_structure": "a measured one from the Crystallography Open Database"}, "ground_state": {"method": "r²SCAN", "program": "dft", "energy_above_hull_meV_per_atom": 42, "magnetic_order": "antiferromagnetic"}, "notes_on_the_results": {"notes": ["The DFT code found the electrons' ground state again for the spectrum, with its own PAW datasets, at the structure that an earlier build had relaxed. The spectrum's ε₁ includes, at each photon energy, the part from the empty bands above those that are summed, and from the atoms' cores where their datasets allow that.", "The free electrons' plasma energy is 3.98 eV (4.5 across c and 2.5 along c). The plasmon is given for light polarised across c, where the crystal conducts best. That polarisation's ε₁ first rises through zero at 2.55 eV, but with an ε₂ of 9.8 that is too damped to count as a plasmon. The lowest zero that is sharp, or has little loss, is the plasmon at 18.25 eV.", "For light polarised across c, the ε₂ of the transitions between bands is already over 1 at 0.3 eV, the lowest energy that is looked at, so no onset is given. A clear window, in which it stays under 1 just above the plasmon, is looked for only where the plasmon lies under 5 eV.", "At 633 nm, by axis, ε is −4.7 + 15i across c and 5.3 + 22i along c. Depending on the polarisation, it reflects 56% across c and 52% along c, a contrast of 5 points by the unrounded values.", "The absorption of a small sphere of it in water has no strong, clear peak between 0.5 and 5 eV, but rises to 50 μm² per μm³ by 5 eV. The sphere's plasmon needs ε₁ near −3.5 and a small ε₂.", "From 1.59 eV to 2.54 eV, ε₁ is negative for one polarisation and positive for another, and that is the widest of several such stretches. But to count as hyperbolic it has to be larger in size than ε₂ in both, and no such range is 0.05 eV wide. Within that stretch it comes nearest at 1.88 eV, where ε is −5.5 + 17i across c and 6.1 + 20i along c.", "The remaining notes are on the crystal's structure and ground state.", "Its volume ends 7% larger than in the measured structure from which it began, which is beyond the usual error.", "Learned potentials relaxed some other structures of this formula and put them higher, and DFT didn't calculate them, so one may still be lower."]}, "run_times": {"this_property": ["r²SCAN single point with independent-particle optics (12 atoms, 486 k-points, 95 empty bands, k·p interpolation between the k-points, spin-polarised): 1.9 min on 16 vCPUs (Intel Xeon)."]}}